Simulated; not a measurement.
{"formula": "VPd2Pt", "space_group": "I4/mmm", "property": "altermagnetism and spin splitting", "method": {"name": "r²SCAN", "program": "dft", "known_error": "Its classing of a given order agreed with a second analysis for all 137 antiferromagnets in our tests, so it is as sure as the calculated order and structure."}, "notes": ["The values leave out spin–orbit coupling.", "The remaining notes are on the crystal's structure and ground state.", "r²SCAN can give a metal moments that are too large, or that the real one lacks, and can choose the wrong order."], "values": {"is_altermagnet": false, "largest_spin_moment_within_a_sphere_μB": 1.46}, "structure": {"cell": {"a": 3.832, "c": 7.937}, "sites": [["V", "2a", 0, 0, 0], ["Pd", "4d", 0, 0.5, 0.25], ["Pt", "2b", 0, 0, 0.5]], "relaxed_in": "r²SCAN", "starting_structure": "a calculated one from the Open Quantum Materials Database"}, "ground_state": {"method": "r²SCAN", "program": "dft", "energy_above_hull_meV_per_atom": 30, "magnetic_order": "antiferromagnetic"}, "notes_on_the_results": {"notes": ["In the calculated order, spins are opposed in all of the V–V pairs at 3.83 Å and in half at 4.81 Å. The real crystal's pattern can be another.", "It isn't an altermagnet, since a translation takes one spin's atoms to the other's, which makes the two spins' bands the same at every k-point. None of the orders that were searched is one."]}}